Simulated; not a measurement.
{"formula": "Er4Ni2InGe4", "space_group": "C2/m", "property": "electron–phonon coupling and superconductivity", "method": {"name": "Harmonic phonons and their coupling to the electrons by linear response in r²SCAN, without spin–orbit coupling, and then the isotropic Eliashberg equations, with an assumed μ* of 0.13, the conventional value (arXiv:cond-mat/9604124), which we take at the phonons' root mean square energy", "program": "our DFT code", "known_error": "In our tests on 39 superconductors it gave 0.3 to 5.5 times the measured transition temperature, and typically 1.3 times, on 20 its λ was typically 1.5 times the value inferred from experiment, and a few metals that hardly superconduct, or don't, got transitions of up to 12 K, but no crystal in those tests has 4f moments."}, "notes": ["The mesh of phonons stands for a supercell 13 Å wide. The electrons' smearing of 0.4 eV, with which the phonons were calculated, can hide a weak charge-density wave. For the sums over the Fermi surface, the phonons and their coupling were interpolated onto a much denser mesh.", "The 4f moments of Er, which would break the pairs and could remove any transition, are left out.", "A transition temperature of zero means that none was found down to 0.1 K.", "The remaining notes are on the crystal's structure and ground state.", "Er is calculated as trivalent, with its 4f electrons held in the core, so their moment and levels are left out. Its PAW file is pslibrary's, regenerated with an added f projector that was set by agreement with VASP."], "caution": "Some of these results are doubtful; see the notes after them.", "structure": {"cell": {"a": 15.308, "b": 4.186, "c": 6.954, "beta": 108.71}, "sites": [["Er", "4i", 0.3443, 0, 0.062], ["Er", "4i", 0.407, 0, 0.6071], ["Ni", "4i", 0.2162, 0, 0.6474], ["In", "2a", 0, 0, 0], ["Ge", "4i", 0.0648, 0, 0.6629], ["Ge", "4i", 0.2039, 0, 0.2725]], "relaxed_in": "r²SCAN", "starting_structure": "a measured one from the Crystallography Open Database"}, "values": {"electron_phonon_coupling_lambda": 0.27, "lambda_by_the_element_that_moves": {"Er": 0.11, "Ni": 0.05, "In": 0.03, "Ge": 0.08}, "three_lowest_branches_share_of_lambda_percent": 12, "most_strongly_coupled_share_of_the_zone_that_gives_half_of_lambda_percent": 30, "superconducting_temperature_without_4f_moments_K": 0.0, "superconducting_temperature_at_other_mu_star_without_4f_moments_K": {"0.10": 0, "0.16": 0}, "superconducting_temperature_anisotropic_without_4f_moments_K": 0.0, "sommerfeld_coefficient_with_phonon_enhancement_mJ_per_K2_per_mol_of_formula_units": 9.1, "states_of_both_spins_at_fermi_level_per_eV_per_atom": 0.28, "plasma_energy_eV": 2.6, "root_mean_square_fermi_speed_1e6_m_per_s": 0.42, "coupling_weighted_logarithmic_mean_phonon_energy_meV": 13, "coupling_weighted_root_mean_square_phonon_energy_meV": 16, "lambda_times_mean_square_phonon_energy_meV2": 66, "phonon_energy_below_which_half_of_lambda_lies_meV": 13, "highest_phonon_energy_meV": 32}, "ground_state": {"method": "r²SCAN", "program": "our DFT code", "energy_above_hull_meV_per_atom": 0, "magnetic_order_without_4f_moments": "none"}, "notes_on_the_results": {"notes": ["With an eighth of the points on the mesh for the Fermi surface, λ comes out within 1%. The full mesh's density of states is within 3% of the converged one. The phonons' own mesh wasn't refined. The phonons were calculated directly at none of the wavevectors that would double the primitive cell, so an instability there could be missed."]}, "run_times": {"this_property": ["Our DFT code, r²SCAN single point (11 atoms, 48 k-points): 19 s on 4 vCPUs (Intel Xeon).", "Our DFT code, r²SCAN single point (11 atoms, 432 k-points): 16 s on 16 vCPUs (Intel Xeon).", "Our DFT code, r²SCAN relaxation (11 atoms, 200 k-points, 2 steps): 17 s on 16 vCPUs (Intel Xeon).", "Our DFT code, r²SCAN DFPT electron–phonon coupling with its ground state, Boltzmann resistivity and Eliashberg equations (11 atoms, 243 k-points, 9-point q-mesh, 4,608-point fine k- and q-mesh): 64 min on 60 vCPUs (Intel Xeon).", "Together these used 64 vCPU-hours."]}}